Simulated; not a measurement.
{"material": "amorphous Nb₇₀Si₃₀", "nominal_atomic_percent": {"Nb": 70, "Si": 30}, "how_its_cells_were_made": "The learned potential PET-MAD-S 1.6 cooled 6 melts of about 100 atoms (starting temperature 2500 to 2700 K) at 28 to 30 K/ps, with its pressure corrected to DFT's, to 45% of their starting temperature, and then to 300 K in a few ps. VASP, in r²SCAN at one k-point, without spin, then relaxed each glass's atoms and volume at 0 K. So fast a quench leaves more disorder than a real glass has, and the composition may really crystallise or unmix.", "cell": "Number 2 of 6. One cell's values scatter about the glass's.", "atoms_in_the_cell": {"Nb": 70, "Si": 30}, "structure": {"method": "A learned potential's quench, relaxed in r²SCAN by VASP.", "cubic_cell_side_angstrom": 11.928, "positions_angstrom": {"Nb": [[2.09, 9.79, 1.51], [10.47, 5.11, 8.74], [0.64, 3.35, 9.05], [5.14, 10.18, 5.28], [10.44, 1.38, 2.0], [9.28, 10.87, 2.77], [5.6, 4.33, 4.07], [0.06, 3.7, 1.81], [4.95, 0.44, 7.53], [0.74, 6.53, 6.67], [8.58, 3.89, 5.82], [0.92, 2.04, 4.4], [11.87, 11.52, 0.1], [2.73, 3.3, 2.16], [4.34, 3.56, 6.59], [3.86, 6.19, 2.98], [2.91, 4.7, 11.0], [0.34, 11.24, 3.86], [7.99, 1.87, 3.58], [9.52, 2.35, 8.45], [5.79, 1.31, 5.04], [7.3, 3.64, 1.0], [5.13, 5.42, 8.75], [3.72, 2.67, 9.16], [9.38, 0.11, 10.78], [4.52, 8.94, 2.66], [11.06, 5.6, 3.95], [4.21, 2.09, 11.91], [10.0, 1.14, 5.3], [2.87, 0.15, 5.85], [8.35, 9.22, 9.31], [2.15, 4.63, 5.0], [2.47, 9.91, 10.47], [10.78, 8.19, 7.85], [2.41, 7.06, 0.57], [8.48, 8.79, 6.43], [7.9, 5.01, 10.34], [9.58, 9.47, 0.15], [6.84, 9.17, 1.19], [7.38, 8.98, 3.81], [9.42, 11.39, 7.92], [1.25, 2.3, 11.51], [9.6, 5.08, 0.95], [3.46, 0.21, 2.95], [8.13, 6.3, 7.95], [10.75, 8.26, 4.64], [4.99, 11.27, 0.48], [6.62, 6.41, 2.31], [5.34, 6.51, 11.76], [11.49, 3.68, 6.38], [10.32, 2.8, 11.23], [1.92, 0.25, 8.77], [6.81, 0.42, 9.44], [1.06, 9.75, 6.18], [10.2, 7.15, 10.62], [0.92, 6.84, 9.91], [3.68, 7.55, 9.47], [5.47, 1.97, 2.29], [1.46, 7.77, 3.91], [5.83, 8.03, 7.23], [6.69, 3.28, 8.17], [0.01, 0.61, 6.94], [3.61, 6.54, 6.14], [7.63, 0.7, 0.84], [9.25, 7.59, 2.28], [11.67, 6.92, 1.31], [7.82, 11.28, 5.22], [5.4, 9.75, 9.76], [8.01, 6.51, 4.85], [11.47, 10.14, 9.57]], "Si": [[0.31, 8.85, 11.64], [7.84, 2.43, 10.6], [4.17, 0.16, 10.05], [6.23, 11.32, 2.96], [11.49, 0.98, 9.6], [4.24, 8.82, 0.05], [10.45, 10.54, 5.7], [7.34, 10.63, 11.2], [8.37, 4.56, 3.25], [1.47, 5.57, 2.64], [1.92, 2.44, 6.96], [6.56, 7.36, 9.69], [2.58, 5.16, 8.26], [0.01, 4.85, 11.29], [4.82, 4.44, 1.3], [3.61, 2.41, 4.36], [2.53, 0.1, 0.17], [6.84, 10.52, 7.56], [1.14, 1.13, 1.99], [7.73, 1.32, 6.87], [3.57, 9.9, 7.67], [10.15, 6.14, 6.31], [6.2, 5.37, 6.4], [11.42, 9.41, 2.19], [5.52, 7.33, 4.59], [2.71, 10.02, 4.16], [5.56, 3.93, 10.76], [1.47, 8.69, 8.34], [7.97, 7.09, 0.03], [10.4, 3.18, 3.89]]}}, "density": {"method": "The volume that VASP's r²SCAN gave after the learned potential's quench.", "known_error": "Against 31 measured amorphous metals it was 3% high on average, and its root-mean-square error in a change was 9%.", "g_per_cm3": 7.19}, "resistivity": {"method": "Calculated by the Kubo–Greenwood formula, in r²SCAN without spin, by our plane-wave PAW DFT code, at 500 eV on a shifted 3×3×3 mesh. The formula's delta function is broadened to a half-width of 0.1 eV at 1/e of its height. The conductivity is averaged over the axes. The structure is VASP's relaxed one, with no thermal motion, so the temperature enters only by the Fermi function. Spin–orbit coupling, localisation beyond the cell, and a real sample's impurities, voids and surfaces are left out.", "known_error": "It narrowly missed our bar on 93 measured amorphous metals with under 40% of Mn, Fe and Co. It was about 10% low on average, and the root-mean-square error of the logarithm was 26% (32% among films), against 53% for one constant. By a split made afterwards, the 71 that are based on transition metals give 21% against 28%, with 83% of clearly different pairs in the right order, where our bar is 85%. All ten that measure over 300 µΩ cm came out at 0.4 to 0.7 of that. Only one of the 93 held nitrogen, and none was a boride or phosphide of an early transition metal.", "cautions": ["Some of these results are doubtful; see the notes after them."], "at_300_k_microohm_cm": 179.0, "at_other_broadenings_microohm_cm": {"0.05 eV": 198.0, "0.2 eV": 165.0, "0.4 eV": 157.0}, "notes_on_the_results": {"cautions": ["In this cell, the program found no broadening at which the conductivity is level at 300 K.", "Among the checked alloys that were calculated at 100 to 200 µΩ cm, one constant did as well as this method (22%), so a small difference from another such alloy may not be real."]}}, "density_of_states": {"method": "Our sums over the same levels, in r²SCAN without spin, by our plane-wave PAW DFT code, each broadened by exp(−x²/s²) with s = 0.15 eV, and counting both spins.", "known_error": "It wasn't checked against measurements. A measured Sommerfeld coefficient is larger than the bare one, by the electrons' coupling to vibrations and spins.", "at_the_fermi_level_per_ev_and_atom": 0.62}, "run_times": ["r²SCAN ground state and Kubo–Greenwood sums in our DFT code (100 atoms): 189 s on 16 vCPUs (AMD EPYC)."]}